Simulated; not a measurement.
{"formula": "Bi0.733Sb1.267Te3", "space_group": "R-3m", "property": "random alloy", "of": {"alloy": "(Bi1-xSbx)2Te3", "x": 0.633}, "method": {"name": "r²SCAN+rVV10 on a special quasirandom cell of 75 atoms, at 0 K and without the entropy of mixing; the gap is HSE06's without spin–orbit coupling, self-consistent on one k-point, plus what a dense mesh adds in the end members, and with degenerate band edges averaged", "program": "The DFT code, and icet 4.0 for the arrangement", "known_error": "In our tests on 56 compounds of Tl, Pb or Bi, HSE06 without spin–orbit coupling missed the measured gap by 0.5 eV on average, and was usually too wide; in 15 alloys, mostly of tetrahedral semiconductors, its bowing was 0.2 eV off on average."}, "notes": ["A point with no name holds a band edge of an end member, and in the alloy may lie on a valley's slope.", "The distances are means over each shared site's 6 nearest atoms.", "The formation energy is relative to rhombohedral Bi, rhombohedral Sb and trigonal Te.", "Our list of phases has no other structure of this formula, so none was compared.", "Coordinates of k are in the reciprocal axes of the conventional cell."], "values": {"band_gap_eV": 0.56, "band_gap_with_spin_orbit_eV": null, "gap_type": "direct", "valence_top_at": "Γ", "conduction_bottom_at": "Γ", "gaps_to_the_conduction_edge_at_other_points_eV": {"near k = (0, 0.07, 1.04)": 0.72, "zone-boundary point k = (0.5, 0, 0.5)": 0.83, "near k = (0.07, 0.07, 0)": 0.83, "near k = (0.23, 0, 0.8)": 0.93}, "bowing_at_this_x_eV": 0.11, "end_members_gaps_in_this_structure_eV": {"Bi2Te3": 0.86, "Sb2Te3": 0.43}, "mixing_energy_meV_per_atom": 1.4, "interaction_parameter_eV_per_shared_site": 0.015, "formation_energy_eV_per_atom": -0.183, "density_g_per_cm3": 6.81, "volume_Å3_per_atom": 33.65, "volume_above_vegards_law_percent": 0.0, "mean_nearest_neighbour_distances_Å": {"Bi–Te": 3.15, "Sb–Te": 3.09}}, "structure": {"cell": {"a": 4.326, "c": 31.141}, "sites": [[{"Bi": 0.367, "Sb": 0.633}, "6c", 0, 0, 0.3977], ["Te", "3a", 0, 0, 0], ["Te", "6c", 0, 0, 0.2144]], "relaxed_in": "r²SCAN+rVV10", "starting_structure": "one between the relaxed Bi2Te3 and Sb2Te3, both begun in the structure of Bi2Te3, which is a measured one from the Crystallography Open Database"}, "ground_state": {"method": "r²SCAN+rVV10", "program": "dft", "energy_above_hull_meV_per_atom": 1}, "notes_on_the_results": {"notes": ["The gap with spin–orbit coupling has no value, since the coupling may have inverted r²SCAN+rVV10's bands, whose gap is 0.41 eV without it. Taken as it stands, the coupling's change of −0.17 eV would give 0.39 eV.", "The structure is the supercell's average, in Bi2Te3's symmetry, and the atoms lie up to 0.11 Å from its sites. A learned potential took the relaxation's first steps, and DFT finished it."]}, "run_times": {"this_property": ["r²SCAN+rVV10 single point, 8 runs (5 atoms): from 10 s (100 k-points) to 22 s (64 k-points, spin-polarised) on 4 vCPUs, summing to 2.1 min.", "r²SCAN+rVV10 relaxation, 5 runs (5 atoms): from 28 s (64 k-points, 5 steps) to 67 s (121 k-points, 10 steps) on 4 vCPUs, summing to 4.2 min.", "r²SCAN+rVV10 relaxation, 3 runs: from 31 s (5 atoms, 338 k-points, 8 steps) to 31 min (75 atoms, 2×2×2 k-mesh, 7 steps) on 16 vCPUs (Intel Xeon), summing to 33 min.", "r²SCAN+rVV10 single point with band energies, 7 runs (5 atoms): from 8 s (144 k-points, bands at 23 k-points) to 20 s (144 k-points, bands at 94 k-points) on 4 vCPUs, summing to 88 s.", "r²SCAN+rVV10 single point with band energies (75 atoms, 1 k-point, bands at 13 k-points): 14 min on 16 vCPUs (Intel Xeon).", "r²SCAN+rVV10+SOC single point with band energies, 3 runs (5 atoms): from 28 s (100 k-points, bands at 6 k-points) to 61 s (15 k-points, bands at 7 k-points) on 4 vCPUs (Intel Xeon), summing to 2.5 min.", "r²SCAN+rVV10+SOC single point with band energies (5 atoms, 100 k-points, with a search for the band edges): 66 s on 16 vCPUs (Intel Xeon).", "r²SCAN+rVV10+SOC single point with band energies (75 atoms, 1 k-point, bands at 1 k-point): 32 min on 32 vCPUs (AMD EPYC).", "The learned potential PET-MAD, first guess at the structure, which DFT may not use (5 atoms): 10 s on 4 vCPUs (Intel Xeon).", "The learned potential PET-MAD, relaxations of the shaken end members, with the choice of their supercell (75 atoms): 55 s on 4 vCPUs (AMD EPYC).", "HSE06 single point with band energies, 4 runs (5 atoms, bands at 7 k-points): from 48 s (100 k-points) to 99 s (15 k-points) on 16 vCPUs, summing to 5.2 min.", "icet and the learned potential PET-MAD, search for a special quasirandom structure, and its relaxation to start DFT from (75 atoms): 38 s on 4 vCPUs (Intel Xeon).", "HSE06 single point with unfolded bands (75 atoms, 1 k-point, bands at 5 k-points): 53 min on 32 vCPUs (AMD EPYC).", "Together these used 60 vCPU-hours.", "Of these, the runs added for a random alloy's supercell used 60 vCPU-hours.", "Its runs, timed or not, include those on its pure end members."]}}